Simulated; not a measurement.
{"formula": "CsLu7S11", "space_group": "Cmce", "property": "relaxed structure and ground state", "method": {"name": "revPBE+D3", "program": "dft", "in_general": "The crystal is relaxed with density functional theory in a plane-wave PAW code, using revPBE+D3, with spin. That is revPBE, a GGA functional, with the D3(BJ) correction for dispersion forces. DFT starts from a learned potential's guess (PET-MAD or PET-OMat) where that lies near the starting structure, and from the starting structure too where the guess goes far. A few collinear magnetic orders are tried wherever a moment survives, and the relaxation keeps the starting symmetry unless such an order lowers it. All this is at 0 K, for perfectly ordered crystals, without zero-point energy, spin–orbit coupling or a Hubbard U."}, "values": {"volume_Å3_per_atom": 24.39, "density_g_per_cm3": 6.13, "formation_energy_eV_per_atom": -2.094, "band_gap_eV": 1.8, "least_direct_gap_eV": 1.9, "magnetic_order": "none"}, "structure": {"cell": {"a": 15.051, "b": 13.24, "c": 18.603}, "sites": [["Cs", "8f", 0, 0.0878, 0.0917], ["Lu", "8c", 0.25, 0.25, 0], ["Lu", "8d", 0.3761, 0, 0], ["Lu", "8f", 0, 0.0962, 0.6757], ["Lu", "16g", 0.127, 0.1738, 0.3273], ["Lu", "16g", 0.2433, 0.0805, 0.8411], ["S", "8e", 0.25, 0.2618, 0.25], ["S", "8f", 0, 0.0755, 0.4105], ["S", "8f", 0, 0.2367, 0.2455], ["S", "16g", 0.1253, 0.1624, 0.5823], ["S", "16g", 0.1256, 0.1726, 0.9171], ["S", "16g", 0.129, 0.0017, 0.7459], ["S", "16g", 0.2466, 0.0858, 0.4176]], "relaxed_in": "revPBE+D3", "starting_structure": "a measured one from the Crystallography Open Database", "before_relaxation": {"space_group": "Cmce", "cell": {"a": 15.228, "b": 13.357, "c": 18.777}, "sites": [["Cs", "8f", 0, 0.0896, 0.0911], ["Lu", "8c", 0.25, 0.25, 0], ["Lu", "8d", 0.3768, 0, 0], ["Lu", "8f", 0, 0.0969, 0.6758], ["Lu", "16g", 0.1271, 0.1743, 0.3265], ["Lu", "16g", 0.2432, 0.0795, 0.8411], ["S", "8e", 0.25, 0.2638, 0.25], ["S", "8f", 0, 0.0742, 0.4089], ["S", "8f", 0, 0.2363, 0.246], ["S", "16g", 0.1264, 0.1603, 0.5821], ["S", "16g", 0.1277, 0.1727, 0.9165], ["S", "16g", 0.1295, 0.0023, 0.7449], ["S", "16g", 0.2438, 0.0862, 0.4177]]}}, "measured": ["Measured at an unlisted temperature: a = 15.228 Å, b = 13.357 Å and c = 18.777 Å (Lin et al., Inorganic Chemistry, 2012; COD 4328906). The relaxed volume is 2.9% smaller. In the measured cell, the relaxed fractional coordinates put every atom within 0.05 Å of its measured place."], "notes_on_the_results": {"notes": ["Relaxed CsLu₇S₁₁: space group Cmce, 76 atoms in the primitive cell, 24.39 Å³ per atom, 6.13 g/cm³", "Neighbours: Cs has 11 S at 3.48 to 3.93 Å. Lu1, Lu2, Lu3, Lu4 and Lu5 have 6 S at 2.57 to 2.78 Å [LuS₆ octahedron, angles 83 to 99°]. S1 has 4 Lu (2 at 2.62 and 2 at 2.69 Å). S2 has 5 Lu (2 at 2.69 and 3 at 2.78 Å). S3 has 3 Lu (1 at 2.57 and 2 at 2.58 Å) and 1 Cs at 3.48 Å. S4, S6 and S7 have 4 Lu at 2.63 to 2.72 Å and 1 Cs at 3.78 to 3.82 Å. S5 has 3 Lu (1 at 2.57 and 2 at 2.63 Å) and 2 Cs at 3.92 and 3.93 Å. The shortest Lu–Lu distance is 3.40 Å.", "Formation energy: −2.094 eV per atom, from bcc Cs (space group Im-3m), hcp Lu (space group P6_3/mmc) and orthorhombic S₈ (space group Fddd).", "Magnetism: no moments survive from a start with parallel spins.", "Band gap (revPBE+D3): 1.80 eV, indirect, from Γ to the zone-boundary point k = (1, 0, 0). The least direct gap is 1.90 eV, at the zone-boundary point k = (1, 0, 0). Here k is in the reciprocal axes of the conventional cell."]}, "run_times": {"this_calculation": ["The learned potential PET-MAD, first guess at the structure, which DFT may not use (76 atoms): 10 s on 4 vCPUs (Intel Xeon).", "revPBE+D3 single point, 2 runs (76 atoms): 43 s (8 k-points, spin-polarised) and 2.1 min (32 k-points) on 16 vCPUs (Intel Xeon).", "revPBE+D3 relaxation (76 atoms, 8 k-points, 5 steps): 35 s on 16 vCPUs (AMD EPYC).", "revPBE+D3 single point with band energies, 2 runs (76 atoms, 8 k-points): 50 s (bands at 8 k-points) and 1.7 min (bands at 12 k-points) on 16 vCPUs (Intel Xeon).", "s-dftd3, D3 dispersion energies at several volumes (76 atoms): 1 s on 4 vCPUs (Intel Xeon).", "Together these used 95 vCPU-minutes."]}}